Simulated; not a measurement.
{"formula": "Y3InO6", "space_group": "R-3", "property": "point defect", "of": {"defect": "Gd on Y's site"}, "method": {"name": "r²SCAN supercell at one k-point, searched from several starting structures in PBEsol, corrected for its size, and set against HSE06's band edges, with the 4f electrons of Gd held in the core, as many as Gd³⁺ has, but put in the valence for a final correction to the energy", "program": "VASP 6.6.1, with our DFT code for the band edges and the permittivity, and pydefect 0.10.1 for the correction", "known_error": "This sort of defect wasn't checked systematically, but donors' levels deeper than 0.1 eV were 0.4 eV from measured ones on average, and anion vacancies' 0.6 eV; any level at which the 4f shell of Gd gains or loses an electron is missing, and so is any charge that needs one; formation energies were 0.5 eV off for Schottky and Frenkel pairs, nearly all in halides, and a like calculation of neutral oxygen vacancies was 0.8 eV off. The correction for Gd's 4f electrons hasn't been checked against measurement."}, "notes": ["Charges from +2 to −2 were calculated, in a supercell of 60 atoms whose images lie 9.5 Å apart. There, at one mean-value k-point, away from Γ, VASP relaxed 17 defect structures with PBEsol, and then, with r²SCAN, the best at each charge that the defect held. A relaxation stops, often at its first step in the second functional, once it is predicted to gain under 4 meV more in the first or 8 meV in the second, and that gain is counted. One that runs out of steps may have up to 50 meV left. The size correction (after Kumagai and Oba) uses a static permittivity of 10.5 to 12.1 by axis.", "O₂ is taken as no richer than at 1000 K and 1 bar, and all else is at 0 K.", "An electron that might trap itself beside it wasn't sought. Only the nearest neighbours are listed, so longer bonds may be left out. HSE06 often makes so wide a gap too narrow, by a few tenths of an eV or, in the widest, by over 2 eV, so levels may lie further from one edge or both than is given, and one just inside the true gap may be missed. The edges' error also passes into the formation energies of charged states, and of those with a shallow or localised carrier.", "The remaining notes are on the crystal's structure and ground state.", "The gap in r²SCAN is typically 20 to 30% too narrow, by our tests."], "caution": "Some of these results are doubtful; see the notes after them.", "values": {"host_band_gap_eV": 5.2, "stable_charges": [0], "further_charges_may_be_stable": true, "transition_levels": [], "formation_energy_with_fermi_level_at_valence_band_top_eV": {"0": 0.07}, "formation_energy_with_fermi_level_in_mid_gap_eV": 0.07, "growth_for_these_energies": {"favours_the_defect": "most", "chemical_potentials_from_elements_at_0_K_eV": {"Gd": -7.68, "Y": -8.03}, "in_equilibrium_with": ["the phases into which the crystal would decompose, in its place", "solid In₂O₃ from the Materials Project", "solid Y₂O₃ from the Materials Project", "solid GdInO₃ from the Materials Project"]}}, "structure": {"cell": {"a": 9.52, "c": 11.063}, "sites": [["Y", "18f", 0.0407, 0.2665, 0.2065], ["In", "3a", 0, 0, 0], ["In", "3b", 0, 0, 0.5], ["O", "18f", 0.0267, 0.2136, 0.4028], ["O", "18f", 0.028, 0.1872, 0.8752]], "relaxed_in": "r²SCAN", "starting_structure": "a calculated one from the Alexandria database"}, "ground_state": {"method": "r²SCAN", "program": "our DFT code", "energy_above_hull_meV_per_atom": 9, "magnetic_order": "none"}, "notes_on_the_results": {"notes": ["Aligned by the mean electrostatic potential, HSE06's valence-band top lies 0.73 eV below r²SCAN's, and its conduction-band bottom 0.24 eV above r²SCAN's, whose gap is 4.23 eV with the supercell's settings. Unless it is said below, a deep level stays put while those edges move, so its depth changes by that edge's shift.", "At a charge of 0, it has 6 O at 2.24 to 2.36 Å, where Y had 6 O at 2.22 to 2.34 Å. At a charge of −2, it has 6 O at 2.28 to 2.35 Å, where Y had 6 O at 2.22 to 2.34 Å. At a charge of +1 the defect has the localised hole. It is shared by two O, which close from 2.89 to 2.69 Å and hold 32% and 28% of its orbital.", "At a charge of +2 it or the atoms near it can rearrange, but the best such structure that was found misses being stable by 0.19 eV where it comes nearest: it has 6 O at 2.23 to 2.33 Å, where Y had 6 O at 2.22 to 2.34 Å, and lies 0.4 Å off the site, and two O have formed a bond of 1.57 Å.", "These energies put the crystal 9 meV per atom above its competing phases of other formulas, which is within the functional's error, so it is taken as level with them, which narrows the chemical potentials' range or fixes them.", "The following capture's numbers are only for information, and aren't settled, since the energy of one of its two charges isn't. At a charge of +1 the defect can capture an electron from the conduction-band bottom, which frees 4.75 eV. The atoms then move, by 1.8 amu^½ Å in mass-weighted distance, and give 0.72 eV to phonons, so the emission peaks at 4.03 eV. Of that relaxation, 0.27 eV is the correction for the cell's size, mostly for the ions' polarisation beyond it. The motion and its forces are only those within the cell. By the forces that set off that motion, the phonons' mean energy is 52 meV, and so the Huang–Rhys factor is 14. That makes the band 0.45 eV wide at half its height in the cold, and 0.52 eV at 300 K. The two states' parabolas cross 5.7 eV up, which is the classical barrier to capture without light. Any error in HSE06's gap passes into these energies.", "The 4f electrons of Gd are held in the core, so any band edge, level or trapping that they would bring is left out. But the competing phases have those electrons in the valence. So VASP repeated the finished supercell that way at a charge of 0, with the atoms held and seven more unpaired electrons, and likewise the ferromagnetic metal. That moved the formation energy by +0.34 eV at 0, which the energies here include. The change at 0 is taken to hold at charges of +2, +1 and −2 too, where Gd's own state is much the same.", "These further numbers aren't settled. With a calculated band mass of 2.5 free-electron masses, a hydrogen-like model would bind the hole at a charge of −1 by roughly 1 eV, though it doesn't hold for so tight an orbit.", "At a charge of −2, but for the move of the conduction-band bottom to HSE06's, electrons are bound hardly more deeply than in the perfect crystal, if at all, and may lie on the host. So that charge isn't counted. A hole traps itself beside it by 0.45 eV, and in the perfect crystal by 0.44 eV, so the defect hardly binds it, and the energy and levels at a charge of +1 aren't counted. Whether a charge more negative than 0 is stable isn't known, since that turns on an energy that this method can't give.", "These numbers aren't settled, and are only for information. With the Fermi level at the valence-band top, the formation energy came out at −0.19 eV at a charge of +2, −0.38 eV at +1 and 10.26 eV at −2. A localised carrier's energy is from an orbital of the distorted cell without it, and moves with its band edge from r²SCAN to HSE06. Counted from the valence-band top, the runs put the level (+1/0) at 0.45 eV and the level (0/−2) at 5.09 eV.", "The remaining notes are on the crystal's structure and ground state.", "Learned potentials relaxed some other structures of this formula and put them higher, and DFT didn't calculate them, so one may still be lower."]}, "run_times": {"this_property": ["Our DFT code, r²SCAN single point (20 atoms, 32 k-points): 5 s on 4 vCPUs (AMD EPYC 9R45).", "Our DFT code, HSE06 single point with band energies (20 atoms, 3×3×3 k-mesh, bands at 2 k-points): 82 s on 16 vCPUs (AMD EPYC).", "Our DFT code, r²SCAN single point with band energies (20 atoms, 81 k-points, bands at 4 k-points): 15 s on 4 vCPUs (Intel Xeon Platinum 8259CL).", "Our DFT code, r²SCAN DFPT Γ-point phonons, permittivity and Born charges with their ground state (20 atoms, 32 k-points, further k-points of its own for the field's response): 24 s on 16 vCPUs (AMD EPYC).", "pydefect, finite-size charge corrections, 24 runs: 2 to 5 s each on 4 vCPUs (AMD EPYC), summing to 61 s.", "Its runs, timed or not, include those on the perfect crystal, and any on an element, but not those behind its hull of competing phases."]}}